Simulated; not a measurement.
{"formula": "Zr2Co3Sn", "space_group": "P6_3/mmc", "property": "orbital make-up of the electronic states", "method": {"name": "r²SCAN, with Löwdin's projections of the states", "program": "our DFT code", "known_error": "In our tests on 61 crystals, our DFT code and VASP agreed within 0.05 eV on a centre and 1 point on a share nine times in ten, but another choice of orbitals often changes a share by 10 to 60% of itself, and typically moves a centre by 0.1 eV, or by 0.3 for an early metal's d and 0.7 for a metal's p."}, "notes": ["Our DFT code projects the states on free atoms' orbitals, made orthogonal by Löwdin's method, and our own script averages over energy, so counts and shares are approximate.", "A shell's centre is the mean energy of the middle 80% of its filled states, over all its element's atoms, and its marks are the means around their 10% and 90% points. Its count includes its share of the bonds, so a formally empty shell has one too.", "Energies are from the Fermi level, and states are counted down to −12 eV, or −17 for Zr 4d, Sn 5s and Sn 5p. A shell may have gaps between its marks, so its centre is a mean and needn't be a level. Weight in a distant band can pull a mark far out, and the centre too.", "Densities of states are of both spins, and are converged to about 5%, except beside narrow peaks and in dips. Those at the Fermi level are averaged over about 0.1 eV, so beside a steep edge they take in its tail.", "The rest of the states lies in shells that aren't named, such as most elements' outer s, or in no orbital, as between the atoms. Most metals' empty p shells aren't projected on, so their neighbours' counts and shares take in part of that weight.", "These states are calculated without spin–orbit coupling, which would split Sn 5p.", "The remaining notes are on the crystal's structure and ground state.", "r²SCAN puts the magnetic metals Cr, Fe and Co too low in energy beside many of their compounds, so one that has been made can seem unstable, most of all where that element is among its competing phases.", "r²SCAN can give a metal moments that are too large, or that the real one lacks, and can choose the wrong order."], "values": {"filled_shells": {"Zr 4d": {"electrons_per_atom": 3.2, "centre_eV": -2.24, "lower_mark_eV": -5.0, "upper_mark_eV": -0.4}, "Co 3d": {"electrons_per_atom": 7.7, "centre_eV": -2.72, "lower_mark_eV": -4.3, "upper_mark_eV": -1.0}, "Sn 5s": {"electrons_per_atom": 1.3, "centre_eV": -8.67, "lower_mark_eV": -9.8, "upper_mark_eV": -4.0}, "Sn 5p": {"electrons_per_atom": 3.3, "centre_eV": -3.59, "lower_mark_eV": -5.9, "upper_mark_eV": -1.1}}, "states_at_the_fermi_level_per_eV_per_atom": 0.51, "mean_states_per_eV_per_atom_in_ranges_from_the_fermi_level": {"−1.5 to 0 eV": 0.74, "−0.3 to 0 eV": 0.59, "0 to 0.3 eV": 0.91, "0 to 1.5 eV": 1.08}, "shares_at_the_fermi_level_percent": {"Zr 4d": 51, "Co 3d": 34, "Sn 5p": 3, "the rest": 11}, "states_at_the_fermi_level_per_eV_per_atom_of_its_element": {"Zr 4d": 0.79, "Co 3d": 0.34, "Sn 5s": 0.009, "Sn 5p": 0.11}}, "structure": {"cell": {"a": 5.191, "c": 8.258}, "sites": [["Zr", "4f", "1/3", "2/3", 0.0678], ["Co", "6h", 0.8169, 0.6338, 0.25], ["Sn", "2a", 0, 0, 0]], "relaxed_in": "r²SCAN", "starting_structure": "a guess, made by putting other elements into a known structure and scaling its cell"}, "ground_state": {"method": "r²SCAN", "program": "our DFT code", "energy_above_hull_meV_per_atom": 117, "magnetic_order": "antiferromagnetic"}, "notes_on_the_results": {"notes": ["Within 1.5 eV of the Fermi level the density of states, per eV and atom and averaged over about 0.1 eV, is highest (1.90) at +0.65 eV. It stays above half of that from +0.12 to +0.93 eV. Within 1.5 eV of the Fermi level it is lowest (0.30) at −1.05 eV."]}, "run_times": {"this_property": ["Our DFT code, r²SCAN single point with density of states (12 atoms, 320 k-points, 1,800-point k-mesh for the density of states, spin-polarised): 78 s on 16 vCPUs (AMD EPYC)."]}}